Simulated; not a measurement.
{"formula": "Dy2ZnS4", "space_group": "Pnma", "property": "infrared spectrum", "method": {"name": "r²SCAN, from the harmonic vibrations at Γ and the Born charges", "program": "our DFT code", "known_error": "In our tests of r²SCAN on 200 measured infrared and Raman lines of 41 crystals, half of the frequencies were within 1.6% and nine in ten within 7%, soft ones worst, but no intensity was compared with a measurement; none of those tests used our PAW files with 4f in the core."}, "notes": ["By symmetry, the optical modes are 11Ag + 7B1g + 11B2g + 7B3g, seen in Raman spectra alone; 13B1u + 9B2u + 13B3u, seen in infrared spectra alone; and 10Au, seen in neither.", "Only a few kinds of bond are examined in naming a mode's motion, so it may also stretch others.", "The lines are at their harmonic, transverse frequencies. Stability away from Γ wasn't calculated. Intensities are areas, averaged over directions and for a mole of the formula as it's written. A relative one has the largest as 100, and is null where symmetry forbids the line. Brackets give the direction of the field that is absorbed. Only the main shares of the kinetic energy are given.", "The remaining notes are on the crystal's structure and ground state.", "Dy is calculated as trivalent, with its 4f electrons held in the core, so their moment and levels are left out. Its PAW file is pslibrary's, regenerated with an added f projector that was set by agreement with VASP.", "The gap in r²SCAN is usually too narrow, but the 4f levels that are left out, above all Pr's and Tb's, can really lie inside a wide gap, and make the real one narrower still."], "caution": "Some of these results are doubtful; see the notes after them.", "structure": {"cell": {"a": 13.49, "b": 7.879, "c": 6.301}, "sites": [["Dy", "4a", 0, 0, 0], ["Dy", "4c", 0.2336, 0.25, 0.4939], ["Zn", "4c", 0.4081, 0.25, 0.911], ["S", "4c", 0.069, 0.25, 0.7419], ["S", "4c", 0.4098, 0.25, 0.2731], ["S", "8d", 0.1681, 0.5154, 0.2454]], "relaxed_in": "r²SCAN", "starting_structure": "a calculated one from the Materials Project"}, "values": {"infrared_active_lines": 35, "strongest_line_cm-1": 201, "its_intensity_km_per_mol": 656, "total_intensity_km_per_mol": 3115, "highest_polar_longitudinal_frequency_cm-1": 366, "lines": [{"frequency_cm-1": 38, "symmetry": "Au", "relative_intensity": null, "raman_active": false, "kinetic_energy": "Dy 78%, S 18%"}, {"frequency_cm-1": 48, "symmetry": "B3g", "relative_intensity": null, "raman_active": true, "kinetic_energy": "Dy 79%"}, {"frequency_cm-1": 50, "symmetry": "B3u (∥ a)", "relative_intensity": 0, "raman_active": false, "kinetic_energy": "Dy 69%, S 18%"}, {"frequency_cm-1": 52, "symmetry": "B2u (∥ b)", "relative_intensity": 0, "raman_active": false, "kinetic_energy": "Dy 80%"}, {"frequency_cm-1": 55, "symmetry": "Ag", "relative_intensity": null, "raman_active": true, "kinetic_energy": "Dy 86%"}, {"frequency_cm-1": 57, "symmetry": "Au", "relative_intensity": null, "raman_active": false, "kinetic_energy": "Dy 64%, S 18%, Zn 18%"}, {"frequency_cm-1": 63, "symmetry": "B2u (∥ b)", "relative_intensity": 0, "raman_active": false, "kinetic_energy": "Dy 82%"}, {"frequency_cm-1": 63, "symmetry": "Au", "relative_intensity": null, "raman_active": false, "kinetic_energy": "Dy 86%"}, {"frequency_cm-1": 69, "symmetry": "B1u (∥ c)", "relative_intensity": 1, "raman_active": false, "kinetic_energy": "Dy 84%"}, {"frequency_cm-1": 73, "symmetry": "B1u (∥ c)", "relative_intensity": 0, "raman_active": false, "kinetic_energy": "Dy 57%, Zn 29%"}, {"frequency_cm-1": 74, "symmetry": "B2g", "relative_intensity": null, "raman_active": true, "kinetic_energy": "Zn 44%, Dy 41%"}, {"frequency_cm-1": 76, "symmetry": "Ag", "relative_intensity": null, "raman_active": true, "kinetic_energy": "Zn 43%, Dy 39%, S 17%"}, {"frequency_cm-1": 78, "symmetry": "Au", "relative_intensity": null, "raman_active": false, "kinetic_energy": "Dy 50%, Zn 38%"}, {"frequency_cm-1": 78, "symmetry": "B1g", "relative_intensity": null, "raman_active": true, "kinetic_energy": "Zn 57%, Dy 27%, S 16%"}, {"frequency_cm-1": 78, "symmetry": "B2u (∥ b)", "relative_intensity": 2, "raman_active": false, "kinetic_energy": "Dy 80%"}, {"frequency_cm-1": 82, "symmetry": "B3u (∥ a)", "relative_intensity": 1, "raman_active": false, "kinetic_energy": "Dy 64%, Zn 25%"}, {"frequency_cm-1": 87, "symmetry": "B1u (∥ c)", "relative_intensity": 0, "raman_active": false, "kinetic_energy": "Dy 80%"}, {"frequency_cm-1": 87, "symmetry": "B3u (∥ a)", "relative_intensity": 0, "raman_active": false, "kinetic_energy": "Dy 45%, Zn 42%"}, {"frequency_cm-1": 97, "symmetry": "B1u (∥ c)", "relative_intensity": 0, "raman_active": false, "kinetic_energy": "Dy 48%, Zn 33%, S 19%"}, {"frequency_cm-1": 100, "symmetry": "B3g", "relative_intensity": null, "raman_active": true, "kinetic_energy": "Zn 67%, S 20%"}, {"frequency_cm-1": 101, "symmetry": "B2g", "relative_intensity": null, "raman_active": true, "kinetic_energy": "Dy 53%, Zn 26%, S 21%"}, {"frequency_cm-1": 105, "symmetry": "Ag", "relative_intensity": null, "raman_active": true, "kinetic_energy": "Dy 45%, Zn 37%, S 18%"}, {"frequency_cm-1": 111, "symmetry": "B2u (∥ b)", "relative_intensity": 5, "raman_active": false, "kinetic_energy": "Dy 48%, Zn 39%"}, {"frequency_cm-1": 121, "symmetry": "B2g", "relative_intensity": null, "raman_active": true, "kinetic_energy": "Dy 65%, Zn 23%"}, {"frequency_cm-1": 126, "symmetry": "B1g", "relative_intensity": null, "raman_active": true, "kinetic_energy": "Dy 69%, Zn 16%, S 15%"}, {"frequency_cm-1": 140, "symmetry": "Ag", "relative_intensity": null, "raman_active": true, "kinetic_energy": "Zn 55%, S 27%, Dy 18%", "motion": "shifts ZnS₄ groups"}, {"frequency_cm-1": 142, "symmetry": "B3u (∥ a)", "relative_intensity": 14, "raman_active": false, "kinetic_energy": "Dy 88%"}, {"frequency_cm-1": 145, "symmetry": "B3u (∥ a)", "relative_intensity": 8, "raman_active": false, "kinetic_energy": "Dy 81%"}, {"frequency_cm-1": 146, "symmetry": "B2g", "relative_intensity": null, "raman_active": true, "kinetic_energy": "Zn 52%, Dy 26%, S 22%", "motion": "shifts ZnS₄ groups"}, {"frequency_cm-1": 147, "symmetry": "Au", "relative_intensity": null, "raman_active": false, "kinetic_energy": "Dy 80%"}, {"frequency_cm-1": 153, "symmetry": "B1u (∥ c)", "relative_intensity": 11, "raman_active": false, "kinetic_energy": "Dy 51%, Zn 33%, S 16%"}, {"frequency_cm-1": 163, "symmetry": "B1u (∥ c)", "relative_intensity": 5, "raman_active": false, "kinetic_energy": "Dy 76%"}, {"frequency_cm-1": 176, "symmetry": "B3u (∥ a)", "relative_intensity": 1, "raman_active": false, "kinetic_energy": "Dy 53%, Zn 31%, S 16%"}, {"frequency_cm-1": 190, "symmetry": "B3g", "relative_intensity": null, "raman_active": true, "kinetic_energy": "S 95%", "motion": "turns ZnS₄ groups"}, {"frequency_cm-1": 190, "symmetry": "B2u (∥ b)", "relative_intensity": 34, "raman_active": false, "kinetic_energy": "S 86%", "motion": "turns ZnS₄ groups"}, {"frequency_cm-1": 193, "symmetry": "Au", "relative_intensity": null, "raman_active": false, "kinetic_energy": "S 86%", "motion": "turns ZnS₄ groups"}, {"frequency_cm-1": 197, "symmetry": "B2u (∥ b)", "relative_intensity": 90, "raman_active": false, "kinetic_energy": "S 76%, Dy 19%", "motion": "stretches Dy–S"}, {"frequency_cm-1": 201, "symmetry": "B3u (∥ a)", "relative_intensity": 100, "raman_active": false, "kinetic_energy": "S 66%, Zn 19%, Dy 16%", "motion": "stretches Dy–S"}, {"frequency_cm-1": 203, "symmetry": "Au", "relative_intensity": null, "raman_active": false, "kinetic_energy": "S 77%, Dy 17%", "motion": "stretches Dy–S"}, {"frequency_cm-1": 204, "symmetry": "B1g", "relative_intensity": null, "raman_active": true, "kinetic_energy": "S 98%", "motion": "turns ZnS₄ groups"}, {"frequency_cm-1": 207, "symmetry": "Ag", "relative_intensity": null, "raman_active": true, "kinetic_energy": "S 82%", "motion": "bends ZnS₄ groups"}, {"frequency_cm-1": 215, "symmetry": "B2g", "relative_intensity": null, "raman_active": true, "kinetic_energy": "S 94%", "motion": "turns ZnS₄ groups"}, {"frequency_cm-1": 215, "symmetry": "Ag", "relative_intensity": null, "raman_active": true, "kinetic_energy": "S 88%", "motion": "turns ZnS₄ groups"}, {"frequency_cm-1": 216, "symmetry": "B1u (∥ c)", "relative_intensity": 1, "raman_active": false, "kinetic_energy": "S 90%", "motion": "turns ZnS₄ groups"}, {"frequency_cm-1": 217, "symmetry": "Au", "relative_intensity": null, "raman_active": false, "kinetic_energy": "S 84%"}, {"frequency_cm-1": 217, "symmetry": "B3g", "relative_intensity": null, "raman_active": true, "kinetic_energy": "S 100%", "motion": "bends ZnS₄ groups"}, {"frequency_cm-1": 217, "symmetry": "B1g", "relative_intensity": null, "raman_active": true, "kinetic_energy": "S 91%", "motion": "bends ZnS₄ groups"}, {"frequency_cm-1": 219, "symmetry": "B1u (∥ c)", "relative_intensity": 83, "raman_active": false, "kinetic_energy": "S 67%, Zn 27%", "motion": "stretches Dy–S"}, {"frequency_cm-1": 219, "symmetry": "B3u (∥ a)", "relative_intensity": 6, "raman_active": false, "kinetic_energy": "S 88%", "motion": "bends ZnS₄ groups"}, {"frequency_cm-1": 220, "symmetry": "B1u (∥ c)", "relative_intensity": 1, "raman_active": false, "kinetic_energy": "S 83%"}, {"frequency_cm-1": 221, "symmetry": "B2g", "relative_intensity": null, "raman_active": true, "kinetic_energy": "S 84%, Zn 16%"}, {"frequency_cm-1": 226, "symmetry": "B2u (∥ b)", "relative_intensity": 1, "raman_active": false, "kinetic_energy": "S 86%", "motion": "stretches Dy–S"}, {"frequency_cm-1": 226, "symmetry": "B3u (∥ a)", "relative_intensity": 2, "raman_active": false, "kinetic_energy": "S 87%", "motion": "stretches Dy–S"}, {"frequency_cm-1": 227, "symmetry": "B1g", "relative_intensity": null, "raman_active": true, "kinetic_energy": "S 91%", "motion": "turns ZnS₄ groups"}, {"frequency_cm-1": 229, "symmetry": "B2u (∥ b)", "relative_intensity": 0, "raman_active": false, "kinetic_energy": "S 91%", "motion": "turns ZnS₄ groups"}, {"frequency_cm-1": 231, "symmetry": "Au", "relative_intensity": null, "raman_active": false, "kinetic_energy": "S 94%", "motion": "turns ZnS₄ groups"}, {"frequency_cm-1": 232, "symmetry": "B3g", "relative_intensity": null, "raman_active": true, "kinetic_energy": "S 86%"}, {"frequency_cm-1": 238, "symmetry": "B1u (∥ c)", "relative_intensity": 8, "raman_active": false, "kinetic_energy": "S 84%", "motion": "bends ZnS₄ groups"}, {"frequency_cm-1": 238, "symmetry": "Ag", "relative_intensity": null, "raman_active": true, "kinetic_energy": "S 76%, Zn 23%"}, {"frequency_cm-1": 244, "symmetry": "B3u (∥ a)", "relative_intensity": 0, "raman_active": false, "kinetic_energy": "S 78%, Zn 20%"}, {"frequency_cm-1": 245, "symmetry": "Ag", "relative_intensity": null, "raman_active": true, "kinetic_energy": "S 96%", "motion": "bends ZnS₄ groups"}, {"frequency_cm-1": 251, "symmetry": "B3g", "relative_intensity": null, "raman_active": true, "kinetic_energy": "S 90%", "motion": "stretches Dy–S"}, {"frequency_cm-1": 254, "symmetry": "B2g", "relative_intensity": null, "raman_active": true, "kinetic_energy": "S 81%, Zn 19%"}, {"frequency_cm-1": 267, "symmetry": "B1g", "relative_intensity": null, "raman_active": true, "kinetic_energy": "S 93%", "motion": "stretches Dy–S"}, {"frequency_cm-1": 268, "symmetry": "B2g", "relative_intensity": null, "raman_active": true, "kinetic_energy": "S 88%", "motion": "stretches Dy–S"}, {"frequency_cm-1": 273, "symmetry": "B2u (∥ b)", "relative_intensity": 33, "raman_active": false, "kinetic_energy": "S 87%", "motion": "stretches Dy–S"}, {"frequency_cm-1": 286, "symmetry": "Au", "relative_intensity": null, "raman_active": false, "kinetic_energy": "S 89%", "motion": "stretches Dy–S"}, {"frequency_cm-1": 288, "symmetry": "Ag", "relative_intensity": null, "raman_active": true, "kinetic_energy": "S 94%", "motion": "stretches Dy–S"}, {"frequency_cm-1": 289, "symmetry": "B3g", "relative_intensity": null, "raman_active": true, "kinetic_energy": "S 98%", "motion": "stretches Dy–S"}, {"frequency_cm-1": 291, "symmetry": "B1g", "relative_intensity": null, "raman_active": true, "kinetic_energy": "S 95%", "motion": "stretches Dy–S"}, {"frequency_cm-1": 299, "symmetry": "B2g", "relative_intensity": null, "raman_active": true, "kinetic_energy": "S 95%", "motion": "stretches Dy–S"}, {"frequency_cm-1": 307, "symmetry": "B1u (∥ c)", "relative_intensity": 27, "raman_active": false, "kinetic_energy": "S 95%", "motion": "stretches Zn–S symmetrically"}, {"frequency_cm-1": 311, "symmetry": "B3u (∥ a)", "relative_intensity": 14, "raman_active": false, "kinetic_energy": "S 95%", "motion": "stretches Dy–S"}, {"frequency_cm-1": 324, "symmetry": "B3u (∥ a)", "relative_intensity": 6, "raman_active": false, "kinetic_energy": "S 94%", "motion": "stretches Zn–S"}, {"frequency_cm-1": 325, "symmetry": "Ag", "relative_intensity": null, "raman_active": true, "kinetic_energy": "S 99%", "motion": "stretches Zn–S"}, {"frequency_cm-1": 330, "symmetry": "B2g", "relative_intensity": null, "raman_active": true, "kinetic_energy": "S 96%", "motion": "stretches Zn–S"}, {"frequency_cm-1": 335, "symmetry": "B1u (∥ c)", "relative_intensity": 3, "raman_active": false, "kinetic_energy": "S 86%", "motion": "stretches Dy–S"}, {"frequency_cm-1": 342, "symmetry": "B1u (∥ c)", "relative_intensity": 13, "raman_active": false, "kinetic_energy": "S 87%", "motion": "stretches Zn–S antisymmetrically"}, {"frequency_cm-1": 343, "symmetry": "B3u (∥ a)", "relative_intensity": 2, "raman_active": false, "kinetic_energy": "S 89%", "motion": "stretches Zn–S antisymmetrically"}, {"frequency_cm-1": 356, "symmetry": "Ag", "relative_intensity": null, "raman_active": true, "kinetic_energy": "S 91%", "motion": "stretches Zn–S antisymmetrically"}, {"frequency_cm-1": 367, "symmetry": "B2g", "relative_intensity": null, "raman_active": true, "kinetic_energy": "S 93%", "motion": "stretches Dy–S"}]}, "ground_state": {"method": "r²SCAN", "program": "our DFT code", "energy_above_hull_meV_per_atom": 19, "magnetic_order_without_4f_moments": "none"}, "notes_on_the_results": {"notes": ["The second strongest line, at 197 cm⁻¹, is 90% as strong as the strongest, so a small error could make them change places.", "The Born charges, as means over directions and each element's atoms, are 4.01 for Dy, 1.89 for Zn and −2.48 for S. A line's dipole needn't follow from the mean Born charges, since their principal values run from 3.19 to 4.82 for Dy and from −3.36 to −1.81 for S.", "The remaining notes are on the crystal's structure and ground state.", "Learned potentials relaxed some other structures of this formula and put them higher, and DFT didn't calculate them, so one may still be lower."]}, "run_times": {"this_property": ["Our DFT code, r²SCAN DFPT Γ-point phonons, permittivity and Born charges with their ground state (28 atoms, 24 k-points, 192-point k-mesh for the field's response in a reduced basis): 13 min on 16 vCPUs (AMD EPYC)."]}}